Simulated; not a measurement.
{"formula": "Li6CoCl8", "space_group": "Fm-3m", "property": "magnetic ground state among collinear orders", "method": {"name": "r²SCAN+U (U = 2.3 eV on Co)", "program": "dft", "known_error": "On oxides and halides with a U in our tests, it told rightly whether a magnet has a net moment or is an antiferromagnet in 158 of 184, missed measured ordered moments by 0.3 μB on average, and gave an order to 10 of 11 that really have none. Its competing phases and elements may have used one too. Put on one zero, their energies agreed within 0.13 meV per atom in nine of ten, but about one magnetic run in fifty ended in another state."}, "notes": ["The moments are spins alone, and a site's is that within a sphere whose radius is about 0.4 of its atom's shortest bond.", "A label such as Cl2 counts that element's sites, in the structure's order.", "In our tests on five chlorides and bromides, the gap in r²SCAN with a U was up to 1.5 eV too narrow."], "caution": "Some of these results are doubtful; see the notes after them.", "structure": {"cell": {"a": 10.231}, "sites": [["Li", "24d", 0, 0.25, 0.25], ["Co", "4a", 0, 0, 0], ["Cl", "8c", 0.25, 0.25, 0.25], ["Cl", "24e", 0.2402, 0, 0]], "relaxed_in": "r²SCAN+U (U = 2.3 eV on Co)", "starting_structure": "a measured one from the Crystallography Open Database"}, "values": {"magnetic_order": "antiferromagnetic", "kind_of_order_is_decided_in_this_method": true, "net_moment_μB_per_formula_unit": 0.0, "site_moments_μB": {"Co": [2.68, -2.68], "Cl2": [0.03, -0.03]}, "list_of_orders": [{"order": "the ground state's order (spins opposed in 2/3 of the Co–Co pairs at 7.23 Å)", "energy_meV_per_magnetic_atom": -1.3}, {"order": "spins opposed in half of the Co–Co pairs at 7.23 Å", "energy_meV_per_magnetic_atom": -1.0}, {"order": "parallel spins", "energy_meV_per_magnetic_atom": 0}, {"order": "no moments", "energy_meV_per_magnetic_atom": 2413}]}, "ground_state": {"method": "r²SCAN+U", "program": "dft", "energy_above_hull_meV_per_atom": 0}, "notes_on_the_results": {"notes": ["By their coarse meshes of k-points, the list's energies can be several meV off.", "Spins are opposed in 2/3 of the Co–Co pairs at 7.23 Å and in 2/3 at 7.24 Å. The spins form alternating (001) layers, 5.1 Å apart. In the usual cubic axes of the undistorted crystal, they are (100) layers. With its spins parallel, the net moment is 3.00 μB per formula unit, which counts the spin outside the spheres too. The spins lie 7.2 Å or more apart and hardly couple, so they would be paramagnetic at all but the lowest temperatures.", "This is the lowest state found from four collinear starts. The list's distances and energies, per Co, are from rougher runs with fewer k-points, on the structure relaxed from parallel spins. With the full k-points, and relaxed only where that promised a gain, this state lies 1.3 meV per Co below parallel spins. Relaxing this order promised next to no gain, so its structure is the one to which the parallel start relaxed. In the list, the state at +2413 is a metal.", "The electrons with a U may settle in several states, and this is the lowest that a search found in this cell. The orbitals with a U have less symmetry than the starting structure, and the atoms were free to follow. A run that starts from free atoms' orbitals, with high parallel spins, ends instead in a metal. That lies 81 meV per atom above the lowest state that a search of the orbitals finds, with both on a starting guess that a learned potential had relaxed and DFT hadn't."]}}